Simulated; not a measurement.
{"formula": "Sr7Al13", "space_group": "P-3m1", "property": "electric field gradients and quadrupole couplings", "method": {"name": "r²SCAN", "program": "dft", "known_error": "In our tests on 74 crystals, 83 quadrupole couplings of various elements lay typically 10% from the measured ones, and within 25% four times in five, though small ones can be far off."}, "notes": ["The gradients are for atoms at rest. Vzz is the tensor's principal value of largest size. A coupling is the size of eQVzz/h, for the isotope's tabulated quadrupole moment Q (Stone, IAEA, INDC(NDS)-0833, 2021). A site's number counts its element's sites in the structure's order."], "caution": "Some of these results are doubtful; see the notes after them.", "values": {"sites": {"Sr1": {"Vzz_1e21_V_per_m2": -0.74, "asymmetry": 0.0, "isotope": "87Sr", "quadrupole_coupling_size_MHz": 5.47, "highest_NQR_line_MHz": 0.911}, "Sr2": {"Vzz_1e21_V_per_m2": 0.52, "asymmetry": 0.0, "isotope": "87Sr", "quadrupole_coupling_size_MHz": 3.83, "highest_NQR_line_MHz": 0.639}, "Sr3": {"Vzz_1e21_V_per_m2": 1.18, "asymmetry": 0.0, "isotope": "87Sr", "quadrupole_coupling_size_MHz": 8.71, "highest_NQR_line_MHz": 1.45}, "Sr4": {"Vzz_1e21_V_per_m2": 0.72, "asymmetry": 0.0, "isotope": "87Sr", "quadrupole_coupling_size_MHz": 5.27, "highest_NQR_line_MHz": 0.879}, "Al1": {"Vzz_1e21_V_per_m2": 0.54, "asymmetry": 0.0, "Vzz_axis": "along c", "isotope": "27Al", "quadrupole_coupling_size_MHz": 1.9, "highest_NQR_line_MHz": 0.569}, "Al2": {"Vzz_1e21_V_per_m2": -0.62, "asymmetry": 0.0, "Vzz_axis": "along c", "isotope": "27Al", "quadrupole_coupling_size_MHz": 2.21, "highest_NQR_line_MHz": 0.663}, "Al3": {"Vzz_1e21_V_per_m2": 1.16, "asymmetry": 0.39, "Vzz_axis": "at 44° to its shortest bond (to Al)", "isotope": "27Al", "quadrupole_coupling_size_MHz": 4.1, "highest_NQR_line_MHz": 1.19}, "Al4": {"Vzz_1e21_V_per_m2": 1.31, "asymmetry": 0.36, "Vzz_axis": "at 76° to its shortest bond (to Al)", "isotope": "27Al", "quadrupole_coupling_size_MHz": 4.63, "highest_NQR_line_MHz": 1.36}}}, "structure": {"cell": {"a": 5.851, "c": 16.667}, "sites": [["Sr", "1a", 0, 0, 0], ["Sr", "2c", 0, 0, 0.393], ["Sr", "2d", "1/3", "2/3", 0.1075], ["Sr", "2d", "1/3", "2/3", 0.3217], ["Al", "2d", "1/3", "2/3", 0.6468], ["Al", "2d", "1/3", "2/3", 0.908], ["Al", "3f", 0.5, 0, 0.5], ["Al", "6i", 0.1625, 0.8375, 0.784]], "relaxed_in": "r²SCAN", "starting_structure": "a guess, made by putting other elements into another crystal's structure, and relaxing or resizing it with learned potentials"}, "ground_state": {"method": "r²SCAN", "program": "dft", "energy_above_hull_meV_per_atom": 4, "magnetic_order": "none"}, "notes_on_the_results": {"notes": ["At Al1, a coarser mesh of k-points changes the gradient by 5%.", "At Al3, a coarser mesh of k-points changes the gradient by 8%.", "By Löwdin's projections, Al2's p orbital along the axis of Vzz holds 0.79 electrons, and the two across it 0.77 each on average; Al3's p orbital along the axis of Vzz holds 0.62 electrons, and the two across it 0.75 each on average; Al4's p orbital along the axis of Vzz holds 0.65 electrons, and the two across it 0.76 each on average. These counts move charge from anions to cations, so they compare only between sites with like neighbours, and to about 0.03 electron. In our tests an imbalance of under 0.2 electron followed the gradient poorly.", "At Sr1, Sr2, Sr3 and Sr4, a coarser mesh of k-points may change the gradient by up to a quarter, or by 0.04 × 10²¹ V/m² where it is small."]}, "run_times": {"this_property": ["r²SCAN single point with electric field gradients, 2 runs (20 atoms): 9 s (484 k-points) and 9 s (225 k-points) on 16 vCPUs (AMD EPYC).", "r²SCAN single point (20 atoms, 225 k-points): 11 s on 16 vCPUs (AMD EPYC).", "Together these used 7.7 vCPU-minutes."]}}